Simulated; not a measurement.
{"material": "HfO2 with Gd on 12.5% of the cation sites and compensating vacancies on 3.12% of the O sites, as a (001) film at +2% biaxial strain", "series": ["HfO2 with 2n Gd on cation sites and n anion vacancies, in a cell of 32 formula units, as a (001) film at +2% strain: the number n changes", "Fluorite oxides with 4 Gd on cation sites and 2 anion vacancies, in a cell of 32 formula units, as a (001) film at +2% strain: the host changes", "HfO2 with 4 X on cation sites and 2 anion vacancies, in a cell of 32 formula units, as a (001) film at +2% strain: the element X changes", "HfO2 with 4 Gd on cation sites and 2 anion vacancies, in a cell of 32 formula units, as a (001) film: the strain changes"], "method": "Plane-wave PAW DFT in our DFT code, with static nuclei, in a neutral periodic cell of 32 formula units, Hf28Gd4O62. Structures were searched with the learned potential PET-MAD, which also proposed the steps, and relaxed on r²SCAN+rVV10's forces at the k-point (¼, ¼, ¼). Values in r²SCAN, PBEsol and LDA are each relaxed again in that functional, on its own lattice, and HSE06's are single points on the r²SCAN+rVV10 structures. Energies, gaps and charges are taken on four k-points that include Γ, after a search for lower electronic states, which also tries spin in the main method, and in the others if the gap is narrow. A gap is between the last filled and the first empty level there, a defect's included. The smooth cutoff is centred at 570 eV, or 510 eV in HSE06. The film is a bulk cell with no surfaces, whose plane is held at this strain from the same composition's stress-free polar phase (positive is tensile). It can stretch and shear out of that plane. The polar phase's long axis is a, its polar and spacer layers alternate along b, and its polar axis is c. Space groups are those of the pure oxides. The starting state was tested for a plateau by relaxing its atoms further, towards 0.001 eV/Å, and then its cell if they moved, and any fall of over 0.5 meV per formula unit was kept. The reversed states and any minimum on a route weren't tested so. The cations are in one fixed quasi-random arrangement. The 4f shell of Gd is held in the core. Coordinations are Hoppe's effective ones, with their weighted bond lengths. The dopants' and vacancies' sites aren't searched again in the reversed state, so it can differ in energy. Uniform reversal is a climbing elastic band on which the rows of anions along c are held in step, as is the ions' net shift along a and b. The atoms are otherwise free. A barrier is its top over the starting state. That top wasn't tested for a second unstable direction, so a lower way may lie beside it. The polarisation is half the charge that a reversal moves along c, by Berry phases. Those phases, and the images' and the reversed state's energies, are at (¼, ¼, ¼). The steepest slope is the field along c at which the band's own path would run downhill throughout. Nothing is relaxed in a field, so it only estimates the intrinsic coercive field. Real films switch by nuclei and moving walls, at lower fields. The free path holds no atoms, and its barrier depends on the cell's size. It was searched with PET-MAD, on which its way between the saddles rests. The other methods have only the saddle that is highest in the main one.", "known_errors": ["The checks against measurements give mean differences, for r²SCAN+rVV10 unless another method is named. Our marks were set beforehand. A value's is in brackets, and changes between compositions or stresses have to be within 50% of their size, with 80% going the right way.", "The polarisation by the tetragonal route, against spontaneous ones inferred from Y-doped HfO2 films: 12% off on 3 values (mark 20%). This met our marks.", "That polarisation, against √3 times the remanent one of (111) HfO2 films with Ce, Y or Zr: 2.1 times as large on 5 values (mark 20%); the changes are 46% off; 2 of 2 go the right way. This missed our marks. A remanent value counts only the part of a film that is polar and switches.", "The steepest slope of a uniform reversal's energy against its polarisation, on the route where it's least, against the coercive fields along c of (111) HfO2 films with Ce, Y or Zr: 7.7 times as large on 5 values (mark 50%). This missed our marks. Films switch by nuclei and moving walls.", "Barriers have no measured values. Other dopants weren't checked, nor the effects of vacancies or strain.", "VASP's r²SCAN+rVV10 differs by 4% on 22 barriers (of 74 meV per formula unit on average).", "In undoped crystals, on 24 barriers (of 106 meV per formula unit on average), the differences from the RPA are 5% for r²SCAN+rVV10, 7% for r²SCAN, 5% for PBEsol, 9% for LDA and 12% for HSE06.", "The free path is searched twice, the second time harder, and the lower sound one is kept. ", "Our DFT code warns that the Berry phases' mesh is coarse, but 2×2×4 k-points changed 15 polarisations by 0.3% at most.", "Another quasi-random arrangement of the dopants changed 48 uniform barriers by 11% on average, and 37 meV per formula unit at most."], "doubts": ["Some of these results are doubtful; see the notes after them."], "starting_state": {"r²SCAN+rVV10": {"a_b_c_A": [5.361, 5.166, 5.06], "angles_deg": [89.4, 90.6, 90.0], "volume_per_cation_site_A3": 35.03, "by_element": {"Gd": {"coordination": 6.7, "bond_A": 2.335, "bader_charge_e": 2.21}, "Hf": {"coordination": 6.4, "bond_A": 2.133, "bader_charge_e": 2.72}, "O": {"coordination": 3.3, "bond_A": 2.147, "bader_charge_e": -1.37}}, "mean_anion_shifts_from_fluorite_A": {"tetragonal_along_a": 0.338, "polar_along_c": 0.232, "antipolar_along_c": 0.244}, "mean_stress_in_the_plane_GPa": 7.4}, "gap_eV": {"r²SCAN+rVV10": 4.22, "HSE06": 5.36}}, "uniform_reversal": {"by the tetragonal structure": {"motion": "The threefold oxygens go back through their fluorite sites, and the same layers end polar.", "no_band_to_a_reversed_state": "In r²SCAN+rVV10 the reversed state relaxed to a structure nearer to the tetragonal phase. It ended 0.34 Å rms from the pure tetragonal phase, with 2 atoms over 0.7 Å from its sites, and 17% of the way to the antipolar phase.", "r²SCAN+rVV10": {"tetragonal_minimum": "a distorted one, in which only 24% of the Hf and Zr that could have eight bonds keep them", "anions'_mean_travel_against_the_cations_A": 0.206, "effective_charge_of_an_anion_over_that_travel_e": -1.86, "images": {"charge_switched_uC_per_cm2": [0.0, 5.9, 11.3, 16.1, 20.3, 28.0, 33.9], "energy_meV_per_formula_unit": [0.0, 4.9, 17.8, 29.6, 33.6, 24.5, 17.9], "largest_force_left_eV_per_A": 0.08}}, "top": {"r²SCAN+rVV10": {"a_b_c_A": [5.361, 5.166, 5.068], "angles_deg": [89.9, 90.4, 90.0], "volume_per_cation_site_A3": 35.09, "by_element": {"Gd": {"coordination": 7.0, "bond_A": 2.348, "bader_charge_e": 2.22}, "Hf": {"coordination": 6.1, "bond_A": 2.122, "bader_charge_e": 2.72}, "O": {"coordination": 3.1, "bond_A": 2.138, "bader_charge_e": -1.37}}, "mean_anion_shifts_from_fluorite_A": {"tetragonal_along_a": 0.308, "polar_along_c": 0.103, "antipolar_along_c": 0.122}, "mean_stress_in_the_plane_GPa": 6.7}, "gap_eV": {"r²SCAN+rVV10": 4.47, "HSE06": 5.62}}}, "with the layers changing roles": {"motion": "The spacer layers turn polar as the polar ones turn into spacers. Halfway is the Pbcn structure, or the tetragonal one where the antipolar shift vanishes.", "barrier_meV_per_formula_unit": {"r²SCAN+rVV10": 40.3, "HSE06": 38.7}, "polarisation_uC_per_cm2": {"r²SCAN+rVV10": 34.5, "PBEsol": 34.1, "LDA": 37.1}, "steepest_slope_as_a_field_there_and_back_MV_per_cm": {"r²SCAN+rVV10": [13.8, 4.6], "PBEsol": [32.6, 5.6], "LDA": [12.4, 3.9]}, "reversed_state's_energy_meV_per_formula_unit": {"r²SCAN+rVV10": 32.0, "PBEsol": 30.1, "LDA": 34.3}, "antipolar_shift_near_halfway_A": {"r²SCAN+rVV10": 0.13, "PBEsol": 0.13, "LDA": 0.12}, "r²SCAN+rVV10": {"anions'_mean_travel_against_the_cations_A": 0.415, "effective_charge_of_an_anion_over_that_travel_e": -1.88, "images": {"charge_switched_uC_per_cm2": [0.0, 2.6, 4.9, 9.1, 14.1, 19.5, 24.8, 30.0, 31.1, 33.3, 37.1, 42.9, 49.6, 56.2, 60.6, 64.8, 69.1], "energy_meV_per_formula_unit": [0.0, 0.9, 1.4, 11.1, 15.4, 15.3, 12.5, 15.9, 21.9, 28.9, 34.8, 38.9, 40.2, 38.7, 34.6, 32.0], "largest_force_left_eV_per_A": 0.08}}, "top": {"r²SCAN+rVV10": {"a_b_c_A": [5.361, 5.166, 5.059], "angles_deg": [90.9, 90.8, 90.0], "volume_per_cation_site_A3": 35.02, "by_element": {"Gd": {"coordination": 6.7, "bond_A": 2.338, "bader_charge_e": 2.21}, "Hf": {"coordination": 6.1, "bond_A": 2.121, "bader_charge_e": 2.73}, "O": {"coordination": 3.1, "bond_A": 2.139, "bader_charge_e": -1.37}}, "mean_anion_shifts_from_fluorite_A": {"tetragonal_along_a": 0.313, "polar_along_c": -0.102, "antipolar_along_c": 0.144}, "mean_stress_in_the_plane_GPa": 6.2}, "gap_eV": {"r²SCAN+rVV10": 4.4, "HSE06": 5.53}}}, "across the cation planes": {"motion": "The threefold oxygens go on through a plane of cations, by the Pbcm structure. That moves charge the opposite way to the other two routes.", "barrier_meV_per_formula_unit": {"r²SCAN+rVV10": 183.3, "PBEsol": 179.7, "LDA": 174.1, "HSE06": 209.3}, "polarisation_uC_per_cm2": {"r²SCAN+rVV10": 69.9, "PBEsol": 70.3, "LDA": 68.7}, "steepest_slope_as_a_field_there_and_back_MV_per_cm": {"r²SCAN+rVV10": [17.2, 28.7], "PBEsol": [16.9, 28.7], "LDA": [18.6, 27.7]}, "reversed_state's_energy_meV_per_formula_unit": {"r²SCAN+rVV10": 27.7, "PBEsol": 24.8, "LDA": 24.5}, "r²SCAN+rVV10": {"anions'_mean_travel_against_the_cations_A": 0.763, "effective_charge_of_an_anion_over_that_travel_e": -2.07, "images": {"charge_switched_uC_per_cm2": [0.0, 8.2, 19.3, 35.5, 54.2, 74.9, 95.1, 112.1, 123.4, 132.1, 139.9], "energy_meV_per_formula_unit": [0.0, 13.8, 53.8, 112.6, 165.5, 183.2, 162.0, 129.5, 95.8, 42.9, 27.7], "largest_force_left_eV_per_A": 0.06}}, "top": {"r²SCAN+rVV10": {"a_b_c_A": [5.361, 5.166, 4.953], "angles_deg": [89.1, 90.8, 90.0], "volume_per_cation_site_A3": 34.29, "by_element": {"Gd": {"coordination": 6.8, "bond_A": 2.348, "bader_charge_e": 2.21}, "Hf": {"coordination": 6.2, "bond_A": 2.133, "bader_charge_e": 2.71}, "O": {"coordination": 3.1, "bond_A": 2.14, "bader_charge_e": -1.37}}, "mean_anion_shifts_from_fluorite_A": {"tetragonal_along_a": 0.332, "polar_along_c": 0.628, "antipolar_along_c": 0.632}, "mean_stress_in_the_plane_GPa": 8.0}, "gap_eV": {"r²SCAN+rVV10": 3.75, "HSE06": 4.85}}}}, "easiest_uniform_route": {"r²SCAN+rVV10": "with the layers changing roles", "LDA": "with the layers changing roles", "HSE06": "with the layers changing roles"}, "lowest_free_path_found": {"search": "PET-MAD relaxed 8 paths, towards 2 reversed states. The one that was kept, by its r²SCAN+rVV10 top, began as the route with the layers changing roles, taken as a moving front. It has 1 high summit in PET-MAD, of which r²SCAN+rVV10 refined 1.", "barrier_meV_per_formula_unit": {"r²SCAN+rVV10": 36.7, "PBEsol": 34.7, "LDA": 36.7, "HSE06": 34.8}, "PET-MAD": {"deepest_well_on_the_way_under_both_polar_states_meV_per_formula_unit": 29}, "r²SCAN+rVV10": {"barrier_eV_per_cell": 1.17, "barrier_over_the_lowest_uniform_one": 0.91, "rows_of_oxygen_at_the_top": {"under a fifth of the way": 0, "on their way": 3, "over four fifths of the way": 13}}, "top": {"r²SCAN+rVV10": {"a_b_c_A": [5.361, 5.166, 5.062], "angles_deg": [90.9, 90.3, 90.0], "volume_per_cation_site_A3": 35.05, "by_element": {"Gd": {"coordination": 6.8, "bond_A": 2.335, "bader_charge_e": 2.21}, "Hf": {"coordination": 6.1, "bond_A": 2.122, "bader_charge_e": 2.73}, "O": {"coordination": 3.1, "bond_A": 2.14, "bader_charge_e": -1.37}}, "mean_anion_shifts_from_fluorite_A": {"tetragonal_along_a": 0.321, "polar_along_c": -0.129, "antipolar_along_c": 0.172}, "mean_stress_in_the_plane_GPa": 6.2}, "gap_eV": {"r²SCAN+rVV10": 4.26, "HSE06": 5.39}}}, "changes": {"from": "HfO2 with Gd on 12.5% of the cation sites and compensating vacancies on 3.12% of the O sites, as a (001) film at 0% biaxial strain", "the barrier to uniform reversal with the layers changing roles, in meV per formula unit": {"r²SCAN+rVV10": -11.4, "PBEsol": -9.0, "HSE06": -10.3, "methods_agree_on_the_sign": "yes among these, but the polar phase isn't kept in r²SCAN, and there is no value in LDA", "note": "The other case's record lists a doubt on this."}, "the barrier to uniform reversal across the cation planes, in meV per formula unit": {"r²SCAN+rVV10": 3.7, "PBEsol": 3.7, "LDA": -2.7, "HSE06": 7.4, "methods_agree_on_the_sign": "no among these, but the polar phase isn't kept in r²SCAN"}, "the barrier on the lowest free path found, in meV per formula unit": {"methods_agree_on_the_sign": "yes among these, but the polar phase isn't kept in r²SCAN, and there is no value in PBEsol and LDA", "note": "In the other case the free path's top may not be its true saddle. The two paths lead to different reversed states, by different routes, which the methods can rank differently."}, "the polarisation that reverses across the cation planes, in μC/cm²": {"r²SCAN+rVV10": 0.6, "PBEsol": 1.0, "LDA": -1.5, "methods_agree_on_the_sign": "no among these, but the polar phase isn't kept in r²SCAN"}}, "r²SCAN+rVV10_structure_at_the_top_with_the_layers_changing_roles": {"cell_A": [[10.722, 0.0, 0.0], [0.0, 10.333, 0.0], [-0.147, -0.157, 10.115]], "fractional_positions": {"Gd": "0.0006 0.0009 0.0204; 0.2422 0.5097 0.2750; 0.5013 0.4882 0.5252; 0.4893 0.7532 0.7696", "Hf": "0.0109 0.0028 0.5226; 0.9962 0.2649 0.2811; 0.9994 0.2673 0.7722; 0.0118 0.5013 0.0228; 0.0051 0.5003 0.5239; 0.9807 0.7585 0.2752; 0.9874 0.7498 0.7677; 0.2272 0.9913 0.2686; 0.2381 0.9884 0.7719; 0.2442 0.2350 0.9925; 0.2710 0.2370 0.5130; 0.2352 0.5127 0.7617; 0.2543 0.7581 0.0286; 0.2461 0.7541 0.5304; 0.5097 0.0064 0.0177; 0.5207 0.0112 0.5313; 0.5188 0.2431 0.2648; 0.4912 0.2621 0.7862; 0.5142 0.5057 0.0161; 0.5093 0.7395 0.2558; 0.7374 0.9947 0.2790; 0.7420 0.9903 0.7781; 0.7739 0.2567 0.0230; 0.7663 0.2530 0.5266; 0.7349 0.4983 0.2791; 0.7358 0.4921 0.7732; 0.7648 0.7524 0.0147; 0.7544 0.7577 0.5281", "O": "0.1758 0.1070 0.1218; 0.0892 0.1143 0.3696; 0.1769 0.1086 0.6187; 0.1064 0.1270 0.8705; 0.1086 0.3665 0.1438; 0.1435 0.3624 0.4089; 0.0962 0.3847 0.6521; 0.1495 0.3741 0.8918; 0.1593 0.6114 0.1053; 0.0842 0.6213 0.3763; 0.1414 0.6248 0.6267; 0.0753 0.6038 0.8616; 0.1046 0.8597 0.1594; 0.1442 0.8773 0.4102; 0.0992 0.8773 0.6559; 0.1456 0.8600 0.8968; 0.4162 0.1595 0.1146; 0.3503 0.0828 0.3942; 0.4375 0.1589 0.6169; 0.3420 0.1388 0.8543; 0.3920 0.3507 0.3710; 0.3429 0.3695 0.6634; 0.3969 0.3679 0.9406; 0.4065 0.6111 0.1414; 0.3536 0.6978 0.3815; 0.3716 0.6241 0.6378; 0.3336 0.6308 0.8947; 0.3538 0.8713 0.1692; 0.3542 0.8946 0.6247; 0.3843 0.8964 0.9063; 0.6664 0.1314 0.1347; 0.5946 0.1041 0.3759; 0.6808 0.1049 0.6181; 0.5876 0.1105 0.8687; 0.5905 0.3891 0.1573; 0.6549 0.3555 0.3955; 0.6111 0.3591 0.6597; 0.6473 0.3667 0.9060; 0.6546 0.6354 0.1303; 0.5865 0.6006 0.3654; 0.6607 0.6174 0.6281; 0.5955 0.6035 0.8761; 0.5941 0.8913 0.1540; 0.6321 0.8613 0.3965; 0.6126 0.8774 0.6470; 0.6452 0.8751 0.9091; 0.9186 0.1672 0.1269; 0.8395 0.1449 0.3733; 0.9305 0.1549 0.6190; 0.8428 0.1347 0.8760; 0.8478 0.4047 0.1420; 0.8943 0.3949 0.3942; 0.8551 0.3915 0.6466; 0.8985 0.3797 0.8987; 0.9177 0.6520 0.1157; 0.8271 0.6524 0.3663; 0.9065 0.6491 0.6131; 0.8354 0.6345 0.8696; 0.8436 0.8857 0.1496; 0.8908 0.8929 0.3975; 0.8552 0.8917 0.6438; 0.8850 0.8711 0.8884"}}, "notes_on_the_results": {"doubts": ["In r²SCAN, the polar phase distorted past our own limits for counting it as that phase, or changed its variant. It ended 0.27 Å rms from the pure polar phase, with 5 atoms over 0.7 Å from its sites, and 25% of the way to the monoclinic phase."]}, "run_times": ["tighter r²SCAN+rVV10 relaxations of the phases in our DFT code, 6 runs (94 atoms): 68 to 122 s each on 8 vCPUs (AMD EPYC 9755, Intel Xeon).", "one route's r²SCAN+rVV10 relaxations and elastic bands in our DFT code, with starts and steps from PET-MAD, 3 runs (94 atoms): 2,146 to 4,519 s each on 8 vCPUs (AMD EPYC 9755).", "a search for paths with PET-MAD, and its r²SCAN+rVV10 saddles in our DFT code, 2 runs (94 atoms): 800 to 1,247 s each on 16 vCPUs (AMD EPYC 9755, Intel Xeon 6975P-C).", "r²SCAN+rVV10 single points in our DFT code, with a search for lower electronic states and Bader charges (94 atoms): 2,682 s on 8 vCPUs (AMD EPYC 9755).", "the phases, bands and saddle relaxed again in r²SCAN, in our DFT code, with steps from PET-MAD (94 atoms): 633 s on 8 vCPUs (AMD EPYC 9755).", "tighter r²SCAN relaxations of the phases in our DFT code (94 atoms): 363 s on 8 vCPUs (AMD EPYC 9755).", "r²SCAN single points in our DFT code, with a search for lower electronic states (94 atoms): 596 s on 8 vCPUs (AMD EPYC 9755).", "the phases, bands and saddle relaxed again in PBEsol, in our DFT code, with steps from PET-MAD (94 atoms): 2,168 s on 8 vCPUs (AMD EPYC 9755).", "tighter PBEsol relaxations of the phases in our DFT code (94 atoms): 251 s on 8 vCPUs (AMD EPYC 9755).", "PBEsol single points in our DFT code, with a search for lower electronic states (94 atoms): 652 s on 8 vCPUs (AMD EPYC 9755).", "the phases, bands and saddle relaxed again in LDA, in our DFT code, with steps from PET-MAD (94 atoms): 2,098 s on 8 vCPUs (AMD EPYC 9755).", "tighter LDA relaxations of the phases in our DFT code (94 atoms): 247 s on 8 vCPUs (AMD EPYC 9755).", "LDA single points in our DFT code, with a search for lower electronic states (94 atoms): 602 s on 8 vCPUs (AMD EPYC 9755).", "HSE06 single points in our DFT code, with a search for lower electronic states (94 atoms): 84 s on one H100.", "r²SCAN+rVV10 single points in our DFT code, with a search for lower electronic states and Berry phases (94 atoms): 2,795 s on 8 vCPUs (AMD EPYC 9755).", "PBEsol single points in our DFT code, with a search for lower electronic states and Berry phases (94 atoms): 1,764 s on 8 vCPUs (AMD EPYC 9755).", "LDA single points in our DFT code, with a search for lower electronic states and Berry phases (94 atoms): 1,349 s on 8 vCPUs (AMD EPYC 9755)."]}